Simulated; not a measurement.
{"formula": "CeO2", "space_group": "Fm-3m", "property": "band gap under pressure", "method": {"name": "r²SCAN, from cells of slightly less and more volume with the shape and atoms relaxed, at 0 K", "program": "dft", "known_error": "In our tests of r²SCAN on nine mostly stiff crystals without moments, the gap's dE/d ln V was on average 1.0 eV from the measured one and its dE/dP 7 meV per GPa, though a soft crystal's error per GPa can be many times that."}, "notes": ["The remaining notes are on the crystal's structure and ground state.", "The gap in r²SCAN is typically 20 to 30% too narrow, by our tests."], "structure": {"cell": {"a": 5.438}, "sites": [["Ce", "4a", 0, 0, 0], ["O", "8c", 0.25, 0.25, 0.25]], "relaxed_in": "r²SCAN", "starting_structure": "a measured one from the Crystallography Open Database"}, "values": {"gap_slope_with_pressure_meV_per_GPa": 17.4, "gap_slope_with_log_volume_eV": -3.34, "least_direct_gap_slope_with_log_volume_eV": -3.54, "hydrostatic_bulk_modulus_GPa": 192}, "measured": ["The measured bulk modulus is 202 GPa, by x-ray diffraction under pressure, on a powder (Paulin et al., Nanomaterials, 2020).", "Crystals usually soften as they warm, so a modulus that is measured at room temperature tends to lie below the true one at 0 K.", "Measured: bulk modulus 230 GPa (cerianite, powder, isothermal, K' assumed 4, diamond anvil cell XRD).", "Measured: bulk modulus 202 GPa (cubic fluorite, high-pressure powder XRD).", "Measured: bulk modulus 220 GPa (fluorite)."], "ground_state": {"method": "r²SCAN", "program": "dft", "energy_above_hull_meV_per_atom": 0, "band_gap_eV": 2.2, "magnetic_order": "none"}, "notes_on_the_results": {"notes": ["With 2% less and more volume (steps of 0.02 in ln V), and the shape and atoms relaxed, the pressure changes by +4.00 and −3.67 GPa, which is a bulk modulus of 192 GPa.", "The r²SCAN gap changes by +67 meV when squeezed and by −67 meV when stretched, so dE/d ln V is −3.34 eV and dE/dP is 17.4 meV per GPa.", "The least direct gap changes by +71 meV when squeezed and by −71 meV when stretched, so its dE/d ln V is −3.54 eV and its dE/dP is 18.5 meV per GPa."]}, "run_times": {"this_property": ["r²SCAN relaxation in a fixed cell, 3 runs (3 atoms, 1,024 k-points, 1 step): 2 to 4 s each on 4 vCPUs, summing to 8 s.", "r²SCAN single point with band energies, 3 runs (3 atoms, 6×6×6 k-mesh, bands at 34 k-points): 1 to 2 s each on 4 vCPUs (AMD EPYC), summing to 4 s.", "Together these used 48 vCPU-seconds."]}}